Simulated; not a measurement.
{"formula": "Sc4NiRh2Au", "space_group": "R-3m", "property": "relaxed structure and formation energy", "method": {"name": "r²SCAN", "program": "dft", "known_error": "On alloys and other crystals with few anions or none in our tests, it missed measured formation enthalpies by 0.05 eV per atom and volumes by 1.5% on average. Its competing phases and elements may have used any of our builds. Put on one zero, their energies agreed within 0.13 meV per atom in nine of ten, but about one magnetic run in fifty ended in another state."}, "notes": ["A learned potential took the relaxation's first steps, and DFT finished it. No distortion of lower symmetry was looked for, except any that an order of spins or orbitals brings, so the crystal may be unstable against one.", "The values with spin–orbit coupling rest on a further run, with no atom moved. All the others leave it out.", "The hull is built from a list of measured and predicted phases of these elements, in the same method. Most of those were relaxed by a learned potential and then loosely by DFT, which in a few left the potential's cell as it was.", "In our tests the cohesive energies of 22 transition metals missed by 0.4 eV per atom on average, and a compound carries its elements' errors in proportion.", "The states at the Fermi level are averaged over about 0.1 eV.", "A label such as Sc1 counts that element's sites, in the structure's order.", "The formation energy is relative to hcp Sc (ferromagnetic in r²SCAN, unlike the real metal; the moments lower that metal by about 40 meV per Sc atom), ferromagnetic fcc Ni, fcc Rh and fcc Au.", "Our list of phases has no other structure of this formula, so none was compared."], "values": {"formation_energy_eV_per_atom": -0.821, "energy_above_hull_meV_per_atom": 49, "cohesive_energy_eV_per_atom": 5.2, "band_gap_eV": 0.0, "states_at_fermi_level_per_eV_per_atom": 0.58, "unenhanced_sommerfeld_coefficient_mJ_per_K2_per_mol_of_atoms": 1.37, "density_g_per_cm3": 7.79, "volume_Å3_per_atom": 17.09, "magnetic_order": "none", "formation_energy_with_spin_orbit_eV_per_atom": -0.829, "band_gap_with_spin_orbit_eV": 0.0, "states_at_fermi_level_with_spin_orbit_per_eV_per_atom": 0.58, "dimensions_of_bonding": 3, "is_polar": false, "nearest_neighbours_Å": {"Sc–Ni": 2.71, "Sc–Rh": 2.71, "Sc–Au": 2.84}, "neighbours": {"Sc1": "1 Ni at 2.71 Å, 4 Rh (3 at 2.79 and 1 at 2.94 Å), 3 Au at 2.84 Å and 6 Sc (3 at 3.23 and 3 at 3.36 Å)", "Sc2": "4 Rh (1 at 2.71 and 3 at 2.83 Å), 3 Ni at 2.78 Å, 1 Au at 2.89 Å and 6 Sc (3 at 3.16 and 3 at 3.23 Å)", "Ni": "8 Sc (2 at 2.71 and 6 at 2.78 Å) and 6 Rh at 3.23 Å", "Rh": "8 Sc at 2.71 to 2.94 Å, 3 Ni at 3.23 Å and 3 Au at 3.26 Å", "Au": "8 Sc (6 at 2.84 and 2 at 2.89 Å) and 6 Rh at 3.26 Å"}, "lowest_mixture_of_other_formulas": [{"formula": "ScRh", "space_group": "Pm-3m", "share_of_atoms": 0.5, "formation_energy_eV_per_atom": -1.075, "structure_is_from": "the Materials Project"}, {"formula": "Sc2Au", "space_group": "Pnma", "share_of_atoms": 0.188, "formation_energy_eV_per_atom": -0.715, "structure_is_from": "the Materials Project"}, {"formula": "ScNi2", "space_group": "Fd-3m", "share_of_atoms": 0.188, "formation_energy_eV_per_atom": -0.488, "structure_is_from": "the Materials Project"}, {"formula": "ScAu", "space_group": "Cmcm", "share_of_atoms": 0.125, "formation_energy_eV_per_atom": -0.86, "structure_is_by_analogy": true}], "energy_above_that_mixture_meV_per_atom": 49}, "structure": {"cell": {"a": 4.587, "c": 22.513}, "sites": [["Sc", "6c", 0, 0, 0.1206], ["Sc", "6c", 0, 0, 0.3716], ["Ni", "3a", 0, 0, 0], ["Rh", "6c", 0, 0, 0.2511], ["Au", "3b", 0, 0, 0.5]], "relaxed_in": "r²SCAN", "before_relaxation": {"source": "a calculated one from the Alexandria database", "space_group": "R-3m", "cell": {"a": 4.628, "c": 22.623}, "sites": [["Sc", "6c", 0, 0, 0.1205], ["Sc", "6c", 0, 0, 0.3714], ["Ni", "3a", 0, 0, 0], ["Rh", "6c", 0, 0, 0.2508], ["Au", "3b", 0, 0, 0.5]]}}, "notes_on_the_results": {"notes": ["The ScAu in the mixture lies 5 meV per atom below a measured form, which is in space group Pm-3m (COD 1510291).", "No lower state came from starting with parallel or opposed spins."]}, "run_times": {"relaxation_and_ground_state": ["The learned potential PET-OMat, first guess at the structure, which DFT may not use (8 atoms): 8 s on 4 vCPUs (AMD EPYC).", "r²SCAN single point, 7 runs: from 7 s (8 atoms, 256 k-points, light settings) to 56 s (16 atoms, 128 k-points, spin-polarised, light settings) on 4 vCPUs, summing to 2.4 min.", "r²SCAN single point, 2 runs (16 atoms, 128 k-points, spin-polarised, light settings): 17 to 34 s each on 16 vCPUs (AMD EPYC).", "r²SCAN relaxation (8 atoms, 256 k-points, 4 steps): 17 s on 4 vCPUs (AMD EPYC).", "r²SCAN single point with band energies (8 atoms, 392 k-points, bands at 154 k-points): 26 s on 4 vCPUs (AMD EPYC).", "r²SCAN single point with density of states (8 atoms, 196 k-points, 1,568-point k-mesh for the density of states): 16 s on 4 vCPUs (AMD EPYC).", "r²SCAN+SOC single point with density of states (8 atoms, 196 k-points, 1,568-point k-mesh for the density of states): 21 s on 16 vCPUs (AMD EPYC).", "Together these used 33 vCPU-minutes."]}}